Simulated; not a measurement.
{"formula": "SrZnCo(PO4)2", "space_group": "P-1", "property": "band gap and magnetic moments under pressure", "method": {"name": "r²SCAN+U (U = 2.3 eV on Co), from cells of slightly less and more volume with the shape and atoms relaxed, at 0 K", "program": "dft", "known_error": "In our tests of r²SCAN on nine mostly stiff crystals without moments, the gap's dE/d ln V was on average 1.0 eV from the measured one and its dE/dP 7 meV per GPa, though a soft crystal's error per GPa can be many times that, and those tests say nothing of a magnet's slopes."}, "notes": ["The remaining notes are on the crystal's structure and ground state.", "In our tests on oxides, the gap in r²SCAN with a U missed measured ones by 0.5 eV on average, and was about as often too wide as too narrow.", "r²SCAN+U can choose the wrong magnetic order, or give one to a crystal that really has none."], "caution": "Some of these results are doubtful; see the notes after them.", "structure": {"cell": {"a": 5.443, "b": 6.843, "c": 9.306, "alpha": 110.42, "beta": 101.87, "gamma": 98.04}, "sites": [["Sr", "2i", 0.2428, 0.2981, 0.0498], ["Zn", "2i", 0.0114, 0.1137, 0.3586], ["Co", "2i", 0.3628, 0.6502, 0.4417], ["P", "2i", 0.1594, 0.4776, 0.6994], ["P", "2i", 0.3977, 0.922, 0.2323], ["O", "2i", 0.0067, 0.2449, 0.5837], ["O", "2i", 0.0468, 0.3852, 0.3106], ["O", "2i", 0.1992, 0.9469, 0.1014], ["O", "2i", 0.2608, 0.5034, 0.8701], ["O", "2i", 0.3275, 0.0278, 0.7865], ["O", "2i", 0.336, 0.6978, 0.2334], ["O", "2i", 0.3736, 0.0869, 0.3929], ["O", "2i", 0.3818, 0.5487, 0.6345]], "relaxed_in": "r²SCAN+U (U = 2.3 eV on Co)", "starting_structure": "a calculated one from the Materials Project"}, "values": {"gap_slope_with_pressure_meV_per_GPa": -8.7, "gap_slope_with_log_volume_eV": 0.75, "least_direct_gap_slope_with_log_volume_eV": 0.7, "log_moment_slope_with_log_volume": 0.01, "hydrostatic_bulk_modulus_GPa": 86.1}, "ground_state": {"method": "r²SCAN+U", "program": "dft", "energy_above_hull_meV_per_atom": 10, "band_gap_eV": 3.55, "magnetic_order": "antiferromagnetic"}, "notes_on_the_results": {"notes": ["With 2% less and more volume (steps of 0.02 in ln V), and the shape and atoms relaxed, in the same magnetic order, the pressure changes by +1.82 and −1.63 GPa, which is a bulk modulus of 86.1 GPa. Each 1% of volume changes a by 0.19%, b by 0.53% and c by 0.34%, and the angles too.", "The r²SCAN+U gap changes by −16 meV when squeezed and by +14 meV when stretched, so dE/d ln V is 0.75 eV and dE/dP is −8.7 meV per GPa.", "The least direct gap changes by −15 meV when squeezed and by +13 meV when stretched, so its dE/d ln V is 0.70 eV and its dE/dP is −8.1 meV per GPa.", "The integral of the spin density's size, which is 0.23 μB per atom, changes by −0.02% when squeezed and by +0.02% when stretched, so d ln m/d ln V is 0.01.", "A slope of under 1 eV in the volume is within the method's error, so even its sign is unsure."]}, "run_times": {"this_property": ["r²SCAN+U relaxation in a fixed cell, 9 runs (52 atoms, 64 k-points, spin-polarised): from 2.0 min (4 steps) to 3.9 min (6 steps) on 16 vCPUs, summing to 26 min.", "r²SCAN+U single point with band energies, 3 runs (52 atoms, 64 k-points, bands at 64 k-points, spin-polarised): 1.8 to 2.2 min each on 16 vCPUs (AMD EPYC), summing to 5.9 min.", "Together these used 8.4 vCPU-hours."]}}